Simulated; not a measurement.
{"formula": "Sr2CaSi2", "space_group": "P4/mbm", "property": "magnetic ground state among collinear orders", "method": {"name": "r²SCAN", "program": "dft", "known_error": "On metals with no moment on V to Ni or in an f shell in our tests, it told rightly whether a magnet has a net moment or is an antiferromagnet in 4 of 7, gave moments to 7 of 18 that have no magnetic order, and made weak magnets' moments several times too large. Its competing phases and elements may have used any of our builds. Put on one zero, their energies agreed within 0.13 meV per atom in nine of ten, but about one magnetic run in fifty ended in another state."}, "notes": ["The moments are spins alone, and a site's is that within a sphere whose radius is about 0.4 of its atom's shortest bond.", "The polarisation is averaged over about 0.1 eV."], "caution": "Some of these results are doubtful; see the notes after them.", "structure": {"cell": {"a": 7.918, "c": 4.774}, "sites": [["Sr", "4g", 0.1739, 0.6739, 0], ["Ca", "2b", 0, 0, 0.5], ["Si", "4h", 0.3927, 0.8927, 0.5]], "relaxed_in": "r²SCAN", "starting_structure": "a calculated one from the Alexandria database"}, "values": {"magnetic_order": "ferromagnetic", "kind_of_order_is_decided_in_this_method": false, "net_moment_μB_per_formula_unit": 0.3, "magnetisation_T": 0.023, "site_moments_μB": {"Sr": 0.04, "Ca": 0.03, "Si": -0.04}, "spin_polarisation_at_fermi_level_percent": 54, "list_of_orders": [{"order": "weak moments", "energy_meV_per_magnetic_atom": 0}, {"order": "no moments", "energy_meV_per_magnetic_atom": 21}]}, "ground_state": {"method": "r²SCAN", "program": "dft", "energy_above_hull_meV_per_atom": 92}, "notes_on_the_results": {"notes": ["By their coarse meshes of k-points, the list's energies can be several meV off.", "The magnetic order is undecided, since a rougher run with opposed spins, which are slight within the atomic spheres, ended near or below parallel spins and wasn't followed up. The values are for the lowest of the other states. DFT often gives a metal weak moments that the real one lacks, so this one's may not be real.", "No state is clearly lower than this one, of those found from seven collinear starts. The list's distances and energies, per Sr or Ca or Si atom, are from rougher runs with fewer k-points, on the structure relaxed from parallel spins. With the two compared states relaxed and with the full k-points, the best other state, which has no moments, lies 18.5 meV per Sr or Ca or Si atom higher. One rougher run, whose opposed spins are slight within the atomic spheres, ended 2.9 meV per Sr or Ca or Si atom above parallel spins, and isn't counted among the other states. So parallel spins may lead by less or not at all."]}}